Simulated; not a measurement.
{"material": "amorphous Al₀.₇Hf₀.₃O₁N₀.₄₃ on 4H-SiC", "family": "amorphous insulators on GaN and silicon carbide", "design": {"channel": "4H-SiC", "host": "Al", "guest": "Hf", "share": 0.3, "nitrogen": 0.3}, "what": "one periodic stack of amorphous Al₀.₇Hf₀.₃O₁N₀.₄₃ and 4H-SiC(0001), with two interfaces", "formula": "Al33Hf14C120H24N23O55Si120", "method": "Quenched from the melt with the learned potential PET-MAD, and partly relaxed in r²SCAN with the channel's inner planes held. The barriers use this stack's line-up, HSE06 edges for the channel, and dielectric-dependent PBE0 edges for the vibrating glass. The channel is two mirrored halves, whose backs are capped with hydrogen and face each other across a gap.", "check_against_measurements": {"summary": "Barriers for holes were compared with 18 photoemission values from three groups, mostly of simple oxides on GaN. A change of insulator within one group's values was 0.63 eV off, against 1.03 eV for predicting no change, but among the metal oxides alone it was hardly better than predicting no change. Barriers for electrons failed the same check (1.6 eV off, no better than no change), and oxynitrides, the interface's own dipole and the other properties are unchecked.", "properties": {"barrier for holes": {"bar": "missed, with an error in a change of 0.63 eV, where 0.5 was allowed and predicting no change gives 1.03", "least_change_taken_as_resolved": "0.65 eV"}}, "failed": {"barrier for electrons": "an error in a change of 1.63 eV, against a bar of 0.50 and 1.60 for predicting no change"}}, "known_limit": "Against 12 measured cases on GaN and SiC, ten of this method's conduction edges were within about 0.8 eV, as often high as low. MgO's was about 3 eV too low, and that of an oxide of Al and Ti 1.5 eV too high. So a change in the barrier for electrons between insulators was no better than predicting none.", "caveats": ["By our own rule, a cell is partly crystallised if its cations' strongest Bragg peak is over half a perfect crystal's. Glassy ones have 0.15 to 0.4 of it, and some lie between.", "The hybrid's gaps of these glasses can miss those of real films by about 2 eV either way. Silica's is 9.9 eV against a measured 8.9 (Afanas'ev and Stesmans, 2000), and MgO's barriers on GaN are 2.3 eV for holes and 0.1 for electrons, against a measured 1.2 and 2.8 (Supardan and colleagues, 2019)."], "against_photoemission": "This very pair wasn't compared. In the check's Al₂Hf₂O₇ on 4H-SiC, the insulator's conduction edge over the channel's valence edge is 0.24 eV below one group's measured value, and the barrier for holes is 1.01 eV above one group's measured value. Nitrogen moves the valence edge, and this design may miss by another amount.", "quench_ps": 13.8, "partly_crystallised": false, "strongest_bragg_peak_of_the_cations": 0.185, "barriers_ev": {"electrons": 0.335, "holes": 1.589}, "r2scan_gap_at_one_k_point_ev": 2.791, "largest_force_left_ev_angstrom": 0.145, "structure_from_learned_potential": {"lattice_angstrom": [[9.228, 5.328, 0.0], [-9.228, 5.328, 0.0], [0.0, 0.0, 45.203]], "sites_fractional": [["Si", 0.0016, 0.5026, 0.6063], ["Si", 0.1684, 0.8379, 0.6053], ["Si", 0.0036, 0.0074, 0.6052], ["Si", 0.1705, 0.3403, 0.6079], ["Si", 0.3342, 0.6739, 0.6066], ["Si", 0.3361, 0.1754, 0.6056], ["Si", 0.5014, 0.5052, 0.6065], ["Si", 0.6685, 0.8388, 0.6056], ["Si", 0.4981, 0.0037, 0.6063], ["Si", 0.6706, 0.3411, 0.6069], ["Si", 0.8332, 0.671, 0.6049], ["Si", 0.8346, 0.1683, 0.6076], ["C", 0.1667, 0.6699, 0.5922], ["C", 0.3334, 0.0054, 0.5921], ["C", 0.1691, 0.1736, 0.5924], ["C", 0.3355, 0.5066, 0.5931], ["C", 0.5002, 0.8379, 0.5924], ["C", 0.5037, 0.3397, 0.592], ["C", 0.667, 0.6703, 0.5922], ["C", 0.836, 0.0053, 0.5921], ["C", 0.6685, 0.1706, 0.5937], ["C", 0.8366, 0.5052, 0.5924], ["C", 0.001, 0.8377, 0.5922], ["C", 0.0003, 0.3349, 0.5932], ["Si", 0.1665, 0.6669, 0.5505], ["Si", 0.3333, 0.001, 0.5504], ["Si", 0.167, 0.1682, 0.5506], ["Si", 0.3336, 0.501, 0.551], ["Si", 0.4995, 0.8338, 0.5506], ["Si", 0.5007, 0.3345, 0.5505], ["Si", 0.6664, 0.667, 0.5504], ["Si", 0.8338, 0.0015, 0.5505], ["Si", 0.667, 0.1672, 0.5511], ["Si", 0.8338, 0.5006, 0.5505], ["Si", 0.0001, 0.8339, 0.5503], ["Si", 0.9999, 0.3331, 0.551], ["C", 0.1667, 0.5, 0.5367], ["C", 0.3333, 0.8333, 0.5367], ["C", 0.1667, 1.0, 0.5367], ["C", 0.3333, 0.3333, 0.5367], ["C", 0.5, 0.6667, 0.5367], ["C", 0.5, 0.1667, 0.5367], ["C", 0.6667, 0.5, 0.5367], ["C", 0.8333, 0.8333, 0.5367], ["C", 0.6667, 1.0, 0.5367], ["C", 0.8333, 0.3333, 0.5367], ["C", 0.0, 0.6667, 0.5367], ["C", 0.0, 0.1667, 0.5367], ["Si", 0.1667, 0.5, 0.4948], ["Si", 0.3333, 0.8333, 0.4948], ["Si", 0.1667, 1.0, 0.4948], ["Si", 0.3333, 0.3333, 0.4948], ["Si", 0.5, 0.6667, 0.4948], ["Si", 0.5, 0.1667, 0.4948], ["Si", 0.6667, 0.5, 0.4948], ["Si", 0.8333, 0.8333, 0.4948], ["Si", 0.6667, 1.0, 0.4948], ["Si", 0.8333, 0.3333, 0.4948], ["Si", 0.0, 0.6667, 0.4948], ["Si", 0.0, 0.1667, 0.4948], ["C", 0.1667, 0.6667, 0.4809], ["C", 0.3333, 0.0, 0.4809], ["C", 0.1667, 0.1667, 0.4809], ["C", 0.3333, 0.5, 0.4809], ["C", 0.5, 0.8333, 0.4809], ["C", 0.5, 0.3333, 0.4809], ["C", 0.6667, 0.6667, 0.4809], ["C", 0.8333, 0.0, 0.4809], ["C", 0.6667, 0.1667, 0.4809], ["C", 0.8333, 0.5, 0.4809], ["C", 0.0, 0.8333, 0.4809], ["C", 0.0, 0.3333, 0.4809], ["Si", 0.1667, 0.6667, 0.4391], ["Si", 0.3333, 0.0, 0.4391], ["Si", 0.1667, 0.1667, 0.4391], ["Si", 0.3333, 0.5, 0.4391], ["Si", 0.5, 0.8333, 0.4391], ["Si", 0.5, 0.3333, 0.4391], ["Si", 0.6667, 0.6667, 0.4391], ["Si", 0.8333, 0.0, 0.4391], ["Si", 0.6667, 0.1667, 0.4391], ["Si", 0.8333, 0.5, 0.4391], ["Si", 0.0, 0.8333, 0.4391], ["Si", 0.0, 0.3333, 0.4391], ["C", 1.0, 0.5, 0.4253], ["C", 0.1667, 0.8333, 0.4253], ["C", 0.0, 0.0, 0.4253], ["C", 0.1667, 0.3333, 0.4253], ["C", 0.3333, 0.6667, 0.4253], ["C", 0.3333, 0.1667, 0.4253], ["C", 0.5, 0.5, 0.4253], ["C", 0.6667, 0.8333, 0.4253], ["C", 0.5, 1.0, 0.4253], ["C", 0.6667, 0.3333, 0.4253], ["C", 0.8333, 0.6667, 0.4253], ["C", 0.8333, 0.1667, 0.4253], ["Si", 1.0, 0.5, 0.3834], ["Si", 0.1667, 0.8333, 0.3834], ["Si", 0.0, 0.0, 0.3834], ["Si", 0.1667, 0.3333, 0.3834], ["Si", 0.3333, 0.6667, 0.3834], ["Si", 0.3333, 0.1667, 0.3834], ["Si", 0.5, 0.5, 0.3834], ["Si", 0.6667, 0.8333, 0.3834], ["Si", 0.5, 1.0, 0.3834], ["Si", 0.6667, 0.3333, 0.3834], ["Si", 0.8333, 0.6667, 0.3834], ["Si", 0.8333, 0.1667, 0.3834], ["C", 0.1667, 0.6667, 0.3695], ["C", 0.3333, 0.0, 0.3695], ["C", 0.1667, 0.1667, 0.3695], ["C", 0.3333, 0.5, 0.3695], ["C", 0.5, 0.8333, 0.3695], ["C", 0.5, 0.3333, 0.3695], ["C", 0.6667, 0.6667, 0.3695], ["C", 0.8333, 0.0, 0.3695], ["C", 0.6667, 0.1667, 0.3695], ["C", 0.8333, 0.5, 0.3695], ["C", 0.0, 0.8333, 0.3695], ["C", 0.0, 0.3333, 0.3695], ["H", 0.1667, 0.6667, 0.3458], ["H", 0.3333, 0.0, 0.3458], ["H", 0.1667, 0.1667, 0.3458], ["H", 0.3333, 0.5, 0.3458], ["H", 0.5, 0.8333, 0.3458], ["H", 0.5, 0.3333, 0.3458], ["H", 0.6667, 0.6667, 0.3458], ["H", 0.8333, 0.0, 0.3458], ["H", 0.6667, 0.1667, 0.3458], ["H", 0.8333, 0.5, 0.3458], ["H", 0.0, 0.8333, 0.3458], ["H", 0.0, 0.3333, 0.3458], ["Si", 0.9967, 0.5015, 0.0006], ["Si", 0.1711, 0.8333, 0.003], ["Si", 0.0013, 0.9941, 0.0001], ["Si", 0.1635, 0.3259, 0.9985], ["Si", 0.3246, 0.6558, 0.9983], ["Si", 0.3295, 0.1656, 0.0007], ["Si", 0.4981, 0.4965, 0.9984], ["Si", 0.6648, 0.8332, 0.0007], ["Si", 0.4999, 0.9992, 0.9996], ["Si", 0.6613, 0.3287, 0.9986], ["Si", 0.8367, 0.6663, 0.9987], ["Si", 0.8326, 0.164, 0.9997], ["C", 0.1661, 0.664, 0.015], ["C", 0.3362, 0.0027, 0.0144], ["C", 0.1635, 0.1626, 0.0143], ["C", 0.3309, 0.4942, 0.0128], ["C", 0.4949, 0.8276, 0.0126], ["C", 0.4977, 0.3313, 0.014], ["C", 0.6672, 0.6659, 0.0121], ["C", 0.8334, 0.9978, 0.0139], ["C", 0.6672, 0.1657, 0.0136], ["C", 0.828, 0.4973, 0.013], ["C", 0.0002, 0.829, 0.0147], ["C", 0.9993, 0.3323, 0.0127], ["Si", 0.1668, 0.6658, 0.0561], ["Si", 0.3344, 0.0012, 0.056], ["Si", 0.1663, 0.1664, 0.0558], ["Si", 0.3328, 0.4988, 0.055], ["Si", 0.4988, 0.832, 0.0552], ["Si", 0.4994, 0.333, 0.0555], ["Si", 0.6668, 0.6663, 0.0551], ["Si", 0.8335, 0.9998, 0.0557], ["Si", 0.6668, 0.1669, 0.0554], ["Si", 0.832, 0.4996, 0.0553], ["Si", 0.9995, 0.8323, 0.0561], ["Si", 1.0, 0.333, 0.0552], ["C", 0.1667, 0.5, 0.0695], ["C", 0.3333, 0.8333, 0.0695], ["C", 0.1667, 1.0, 0.0695], ["C", 0.3333, 0.3333, 0.0695], ["C", 0.5, 0.6667, 0.0695], ["C", 0.5, 0.1667, 0.0695], ["C", 0.6667, 0.5, 0.0695], ["C", 0.8333, 0.8333, 0.0695], ["C", 0.6667, 1.0, 0.0695], ["C", 0.8333, 0.3333, 0.0695], ["C", 0.0, 0.6667, 0.0695], ["C", 0.0, 0.1667, 0.0695], ["Si", 0.1667, 0.5, 0.1114], ["Si", 0.3333, 0.8333, 0.1114], ["Si", 0.1667, 1.0, 0.1114], ["Si", 0.3333, 0.3333, 0.1114], ["Si", 0.5, 0.6667, 0.1114], ["Si", 0.5, 0.1667, 0.1114], ["Si", 0.6667, 0.5, 0.1114], ["Si", 0.8333, 0.8333, 0.1114], ["Si", 0.6667, 1.0, 0.1114], ["Si", 0.8333, 0.3333, 0.1114], ["Si", 0.0, 0.6667, 0.1114], ["Si", 0.0, 0.1667, 0.1114], ["C", 0.1667, 0.6667, 0.1254], ["C", 0.3333, 0.0, 0.1254], ["C", 0.1667, 0.1667, 0.1254], ["C", 0.3333, 0.5, 0.1254], ["C", 0.5, 0.8333, 0.1254], ["C", 0.5, 0.3333, 0.1254], ["C", 0.6667, 0.6667, 0.1254], ["C", 0.8333, 0.0, 0.1254], ["C", 0.6667, 0.1667, 0.1254], ["C", 0.8333, 0.5, 0.1254], ["C", 0.0, 0.8333, 0.1254], ["C", 0.0, 0.3333, 0.1254], ["Si", 0.1667, 0.6667, 0.1671], ["Si", 0.3333, 0.0, 0.1671], ["Si", 0.1667, 0.1667, 0.1671], ["Si", 0.3333, 0.5, 0.1671], ["Si", 0.5, 0.8333, 0.1671], ["Si", 0.5, 0.3333, 0.1671], ["Si", 0.6667, 0.6667, 0.1671], ["Si", 0.8333, 0.0, 0.1671], ["Si", 0.6667, 0.1667, 0.1671], ["Si", 0.8333, 0.5, 0.1671], ["Si", 0.0, 0.8333, 0.1671], ["Si", 0.0, 0.3333, 0.1671], ["C", 1.0, 0.5, 0.1809], ["C", 0.1667, 0.8333, 0.1809], ["C", 0.0, 0.0, 0.1809], ["C", 0.1667, 0.3333, 0.1809], ["C", 0.3333, 0.6667, 0.1809], ["C", 0.3333, 0.1667, 0.1809], ["C", 0.5, 0.5, 0.1809], ["C", 0.6667, 0.8333, 0.1809], ["C", 0.5, 1.0, 0.1809], ["C", 0.6667, 0.3333, 0.1809], ["C", 0.8333, 0.6667, 0.1809], ["C", 0.8333, 0.1667, 0.1809], ["Si", 1.0, 0.5, 0.2228], ["Si", 0.1667, 0.8333, 0.2228], ["Si", 0.0, 0.0, 0.2228], ["Si", 0.1667, 0.3333, 0.2228], ["Si", 0.3333, 0.6667, 0.2228], ["Si", 0.3333, 0.1667, 0.2228], ["Si", 0.5, 0.5, 0.2228], ["Si", 0.6667, 0.8333, 0.2228], ["Si", 0.5, 1.0, 0.2228], ["Si", 0.6667, 0.3333, 0.2228], ["Si", 0.8333, 0.6667, 0.2228], ["Si", 0.8333, 0.1667, 0.2228], ["C", 0.1667, 0.6667, 0.2368], ["C", 0.3333, 0.0, 0.2368], ["C", 0.1667, 0.1667, 0.2368], ["C", 0.3333, 0.5, 0.2368], ["C", 0.5, 0.8333, 0.2368], ["C", 0.5, 0.3333, 0.2368], ["C", 0.6667, 0.6667, 0.2368], ["C", 0.8333, 0.0, 0.2368], ["C", 0.6667, 0.1667, 0.2368], ["C", 0.8333, 0.5, 0.2368], ["C", 0.0, 0.8333, 0.2368], ["C", 0.0, 0.3333, 0.2368], ["H", 0.1667, 0.6667, 0.2604], ["H", 0.3333, 0.0, 0.2604], ["H", 0.1667, 0.1667, 0.2604], ["H", 0.3333, 0.5, 0.2604], ["H", 0.5, 0.8333, 0.2604], ["H", 0.5, 0.3333, 0.2604], ["H", 0.6667, 0.6667, 0.2604], ["H", 0.8333, 0.0, 0.2604], ["H", 0.6667, 0.1667, 0.2604], ["H", 0.8333, 0.5, 0.2604], ["H", 0.0, 0.8333, 0.2604], ["H", 0.0, 0.3333, 0.2604], ["Al", 0.0019, 0.8406, 0.6556], ["N", 0.8328, 0.7226, 0.7444], ["O", 0.6766, 0.8606, 0.8609], ["O", 0.6948, 0.8623, 0.7367], ["Hf", 0.5097, 0.6912, 0.7106], ["O", 0.9535, 0.0736, 0.8433], ["O", 0.2756, 0.6018, 0.7556], ["O", 0.8212, 0.1471, 0.9631], ["O", 0.0195, 0.3753, 0.8516], ["O", 0.8805, 0.7923, 0.8606], ["Hf", 0.1266, 0.3429, 0.8837], ["Al", 0.1748, 0.5215, 0.6644], ["N", 0.1834, 0.9992, 0.9095], ["N", 0.2728, 0.2698, 0.8629], ["Al", 0.145, 0.1427, 0.9432], ["N", 0.3841, 0.7989, 0.8648], ["Al", 0.3393, 0.8432, 0.6693], ["N", 0.1777, 0.3516, 0.6457], ["Al", 0.3387, 0.472, 0.7646], ["O", 0.4348, 0.298, 0.9098], ["O", 0.1603, 0.8389, 0.6421], ["O", 0.756, 0.6795, 0.804], ["O", 0.5133, 0.8438, 0.9153], ["Al", 0.029, 0.6719, 0.7122], ["O", 0.7129, 0.8966, 0.792], ["Al", 0.7193, 0.7413, 0.8799], ["N", 0.856, 0.1737, 0.7545], ["O", 0.0276, 0.3579, 0.6904], ["O", 0.7305, 0.0925, 0.9117], ["O", 0.1793, 0.6883, 0.9165], ["Al", 0.7027, 0.976, 0.6678], ["O", 0.312, 0.5185, 0.6941], ["Al", 0.0101, 0.8578, 0.7588], ["O", 0.0101, 0.0027, 0.6418], ["Hf", 0.2093, 0.1559, 0.8199], ["Al", 0.1396, 0.6582, 0.7679], ["O", 0.1878, 0.1991, 0.6887], ["O", 0.0152, 0.8487, 0.6941], ["N", 0.53, 0.0035, 0.7523], ["Al", 0.0286, 0.1748, 0.7581], ["N", 0.152, 0.8188, 0.7443], ["N", 0.5253, 0.8729, 0.6899], ["N", 0.6605, 0.3896, 0.7661], ["Al", 0.6281, 0.9733, 0.9428], ["O", 0.3869, 0.1266, 0.8019], ["O", 0.3168, 0.6819, 0.643], ["Al", 0.947, 0.2316, 0.8233], ["O", 0.3154, 0.519, 0.8974], ["O", 0.3599, 0.3526, 0.7908], ["N", 0.6831, 0.3597, 0.6447], ["Al", 0.6957, 0.7376, 0.77], ["O", 0.0772, 0.6792, 0.8439], ["Al", 0.673, 0.5325, 0.6658], ["O", 0.4991, 0.4831, 0.9623], ["O", 0.9596, 0.6133, 0.7934], ["Al", 0.4904, 0.3264, 0.9477], ["O", 0.8528, 0.6916, 0.9614], ["Al", 0.4242, 0.4309, 0.8868], ["Hf", 0.0224, 0.994, 0.8805], ["Al", 0.6961, 0.9991, 0.7606], ["O", 0.322, 0.1791, 0.9632], ["O", 0.193, 0.844, 0.9673], ["O", 0.8368, 0.6819, 0.6422], ["O", 0.1789, 0.3397, 0.7443], ["Al", 0.8307, 0.839, 0.9489], ["Hf", 0.9732, 0.7772, 0.8246], ["Al", 0.3465, 0.7082, 0.9003], ["N", 0.1636, 0.9769, 0.848], ["O", 0.5075, 0.5065, 0.6432], ["N", 0.012, 0.5148, 0.7393], ["N", 0.7329, 0.1193, 0.8342], ["Al", 0.34, 0.3694, 0.6707], ["O", 0.6655, 0.1857, 0.6939], ["Al", 0.9614, 0.492, 0.8303], ["Hf", 0.0886, 0.8106, 0.9326], ["Hf", 0.203, 0.0528, 0.7134], ["O", 0.6379, 0.3202, 0.9627], ["O", 0.6734, 0.8488, 0.6408], ["O", 0.348, 0.1964, 0.6416], ["Hf", 0.8392, 0.3679, 0.6751], ["O", 0.4816, 1.0, 0.6424], ["O", 0.6699, 0.6764, 0.6922], ["Al", 0.8599, 0.8858, 0.7162], ["N", 0.527, 0.5813, 0.7501], ["Al", 0.7585, 0.963, 0.8291], ["O", 0.5918, 0.5672, 0.8807], ["O", 0.8651, 0.0194, 0.6884], ["Al", 0.7507, 0.5126, 0.7989], ["N", 0.7586, 0.4172, 0.8316], ["O", 0.6794, 0.8499, 0.9627], ["O", 0.0241, 0.3912, 0.9176], ["Al", 0.9064, 0.2061, 0.9283], ["O", 0.2686, 0.8008, 0.7975], ["N", 0.5101, 0.3785, 0.692], ["Hf", 0.2855, 0.8717, 0.8404], ["O", 0.1752, 0.6727, 0.6889], ["O", 0.9709, 0.3831, 0.8002], ["Al", 0.0257, 0.187, 0.6707], ["Al", 0.5253, 0.0187, 0.7121], ["O", 0.1494, 0.3003, 0.9622], ["O", 0.834, 0.158, 0.6454], ["Al", 0.133, 0.5377, 0.9422], ["Al", 0.3411, 0.1381, 0.8836], ["O", 0.0687, 0.9345, 0.7945], ["Hf", 0.4963, 0.2017, 0.6702], ["N", 0.4822, 0.1055, 0.864], ["N", 0.0351, 0.158, 0.9094], ["N", 0.8311, 0.5321, 0.6955], ["Hf", 0.3429, 0.9694, 0.768], ["N", 0.0054, 0.9812, 0.9621], ["O", 0.9955, 0.5183, 0.965], ["N", 0.0234, 0.0175, 0.7394], ["O", 0.0671, 0.1992, 0.7976], ["N", 0.3595, 0.0083, 0.6937], ["Al", 0.4609, 0.2778, 0.7749], ["Al", 0.1477, 0.4662, 0.7236], ["Hf", 0.6735, 0.5185, 0.7275], ["O", 0.3473, 0.1511, 0.7471], ["O", 0.296, 0.6258, 0.9627], ["O", 0.5091, 0.9992, 0.964], ["Hf", 0.5814, 0.9784, 0.877], ["Al", 0.6447, 0.2277, 0.8406], ["O", 0.0065, 0.4941, 0.643], ["Hf", 0.8537, 0.3537, 0.7636], ["O", 0.8407, 0.8375, 0.9104]]}, "structure_after_r2scan": {"lattice_angstrom": [[9.228, 5.328, 0.0], [-9.228, 5.328, 0.0], [0.0, 0.0, 45.203]], "sites_fractional": [["Si", 0.0012, 0.5009, 0.6063], ["Si", 0.1679, 0.836, 0.6055], ["Si", 0.0029, 0.0056, 0.6053], ["Si", 0.1702, 0.3384, 0.6079], ["Si", 0.3337, 0.6718, 0.6065], ["Si", 0.3353, 0.1732, 0.6055], ["Si", 0.5011, 0.5034, 0.6066], ["Si", 0.668, 0.837, 0.6058], ["Si", 0.4972, 0.0013, 0.6064], ["Si", 0.6698, 0.3388, 0.6071], ["Si", 0.8326, 0.6692, 0.6051], ["Si", 0.8341, 0.1665, 0.6075], ["C", 0.1664, 0.6685, 0.5923], ["C", 0.3328, 0.0036, 0.5922], ["C", 0.1685, 0.1716, 0.5924], ["C", 0.3352, 0.5049, 0.5932], ["C", 0.4999, 0.8362, 0.5925], ["C", 0.503, 0.3378, 0.5921], ["C", 0.6667, 0.669, 0.5923], ["C", 0.8355, 0.0035, 0.5922], ["C", 0.6676, 0.1686, 0.5939], ["C", 0.8361, 0.5037, 0.5926], ["C", 0.0004, 0.8361, 0.5923], ["C", 0.0001, 0.3336, 0.5932], ["Si", 0.1664, 0.6667, 0.5505], ["Si", 0.3332, 0.0006, 0.5505], ["Si", 0.1669, 0.1679, 0.5506], ["Si", 0.3336, 0.5008, 0.551], ["Si", 0.4996, 0.8335, 0.5507], ["Si", 0.5007, 0.3342, 0.5506], ["Si", 0.6662, 0.6666, 0.5505], ["Si", 0.8338, 0.0011, 0.5505], ["Si", 0.6669, 0.1669, 0.5512], ["Si", 0.8337, 0.5003, 0.5506], ["Si", 1.0, 0.8336, 0.5503], ["Si", 0.9998, 0.3327, 0.5511], ["C", 0.1667, 0.5, 0.5367], ["C", 0.3333, 0.8333, 0.5367], ["C", 0.1667, 1.0, 0.5367], ["C", 0.3333, 0.3333, 0.5367], ["C", 0.5, 0.6667, 0.5367], ["C", 0.5, 0.1667, 0.5367], ["C", 0.6667, 0.5, 0.5367], ["C", 0.8333, 0.8333, 0.5367], ["C", 0.6667, 1.0, 0.5367], ["C", 0.8333, 0.3333, 0.5367], ["C", 0.0, 0.6667, 0.5367], ["C", 0.0, 0.1667, 0.5367], ["Si", 0.1667, 0.5, 0.4948], ["Si", 0.3333, 0.8333, 0.4948], ["Si", 0.1667, 1.0, 0.4948], ["Si", 0.3333, 0.3333, 0.4948], ["Si", 0.5, 0.6667, 0.4948], ["Si", 0.5, 0.1667, 0.4948], ["Si", 0.6667, 0.5, 0.4948], ["Si", 0.8333, 0.8333, 0.4948], ["Si", 0.6667, 1.0, 0.4948], ["Si", 0.8333, 0.3333, 0.4948], ["Si", 0.0, 0.6667, 0.4948], ["Si", 0.0, 0.1667, 0.4948], ["C", 0.1667, 0.6667, 0.4809], ["C", 0.3333, 0.0, 0.4809], ["C", 0.1667, 0.1667, 0.4809], ["C", 0.3333, 0.5, 0.4809], ["C", 0.5, 0.8333, 0.4809], ["C", 0.5, 0.3333, 0.4809], ["C", 0.6667, 0.6667, 0.4809], ["C", 0.8333, 0.0, 0.4809], ["C", 0.6667, 0.1667, 0.4809], ["C", 0.8333, 0.5, 0.4809], ["C", 0.0, 0.8333, 0.4809], ["C", 0.0, 0.3333, 0.4809], ["Si", 0.1667, 0.6667, 0.4391], ["Si", 0.3333, 0.0, 0.4391], ["Si", 0.1667, 0.1667, 0.4391], ["Si", 0.3333, 0.5, 0.4391], ["Si", 0.5, 0.8333, 0.4391], ["Si", 0.5, 0.3333, 0.4391], ["Si", 0.6667, 0.6667, 0.4391], ["Si", 0.8333, 0.0, 0.4391], ["Si", 0.6667, 0.1667, 0.4391], ["Si", 0.8333, 0.5, 0.4391], ["Si", 0.0, 0.8333, 0.4391], ["Si", 0.0, 0.3333, 0.4391], ["C", 1.0, 0.5, 0.4253], ["C", 0.1667, 0.8333, 0.4253], ["C", 0.0, 0.0, 0.4253], ["C", 0.1667, 0.3333, 0.4253], ["C", 0.3333, 0.6667, 0.4253], ["C", 0.3333, 0.1667, 0.4253], ["C", 0.5, 0.5, 0.4253], ["C", 0.6667, 0.8333, 0.4253], ["C", 0.5, 1.0, 0.4253], ["C", 0.6667, 0.3333, 0.4253], ["C", 0.8333, 0.6667, 0.4253], ["C", 0.8333, 0.1667, 0.4253], ["Si", 1.0, 0.5, 0.3834], ["Si", 0.1667, 0.8333, 0.3834], ["Si", 0.0, 0.0, 0.3834], ["Si", 0.1667, 0.3333, 0.3834], ["Si", 0.3333, 0.6667, 0.3834], ["Si", 0.3333, 0.1667, 0.3834], ["Si", 0.5, 0.5, 0.3834], ["Si", 0.6667, 0.8333, 0.3834], ["Si", 0.5, 1.0, 0.3834], ["Si", 0.6667, 0.3333, 0.3834], ["Si", 0.8333, 0.6667, 0.3834], ["Si", 0.8333, 0.1667, 0.3834], ["C", 0.1667, 0.6667, 0.3695], ["C", 0.3333, 0.0, 0.3695], ["C", 0.1667, 0.1667, 0.3695], ["C", 0.3333, 0.5, 0.3695], ["C", 0.5, 0.8333, 0.3695], ["C", 0.5, 0.3333, 0.3695], ["C", 0.6667, 0.6667, 0.3695], ["C", 0.8333, 0.0, 0.3695], ["C", 0.6667, 0.1667, 0.3695], ["C", 0.8333, 0.5, 0.3695], ["C", 0.0, 0.8333, 0.3695], ["C", 0.0, 0.3333, 0.3695], ["H", 0.1667, 0.6667, 0.3458], ["H", 0.3333, 0.0, 0.3458], ["H", 0.1667, 0.1667, 0.3458], ["H", 0.3333, 0.5, 0.3458], ["H", 0.5, 0.8333, 0.3458], ["H", 0.5, 0.3333, 0.3458], ["H", 0.6667, 0.6667, 0.3458], ["H", 0.8333, 0.0, 0.3458], ["H", 0.6667, 0.1667, 0.3458], ["H", 0.8333, 0.5, 0.3458], ["H", 0.0, 0.8333, 0.3458], ["H", 0.0, 0.3333, 0.3458], ["Si", 0.9962, 0.5006, 0.0005], ["Si", 0.1706, 0.8324, 0.0029], ["Si", 0.0003, 0.9935, 0.0004], ["Si", 0.1631, 0.3253, 0.9988], ["Si", 0.3241, 0.6543, 0.9984], ["Si", 0.329, 0.1646, 0.0009], ["Si", 0.498, 0.4954, 0.9985], ["Si", 0.6646, 0.8321, 0.0008], ["Si", 0.4996, 0.998, 0.9997], ["Si", 0.6607, 0.3272, 0.9988], ["Si", 0.8368, 0.6651, 0.9991], ["Si", 0.832, 0.1633, 0.9998], ["C", 0.1656, 0.6633, 0.0148], ["C", 0.3359, 0.0016, 0.0143], ["C", 0.1632, 0.1619, 0.0145], ["C", 0.3312, 0.4935, 0.0129], ["C", 0.4945, 0.8262, 0.0125], ["C", 0.4973, 0.3302, 0.0141], ["C", 0.667, 0.6649, 0.0121], ["C", 0.8326, 0.9971, 0.014], ["C", 0.6667, 0.1646, 0.0136], ["C", 0.8279, 0.496, 0.0131], ["C", 0.0004, 0.8285, 0.0148], ["C", 0.9989, 0.332, 0.0127], ["Si", 0.1667, 0.6657, 0.056], ["Si", 0.3345, 0.0011, 0.0559], ["Si", 0.1661, 0.166, 0.0559], ["Si", 0.3328, 0.4985, 0.055], ["Si", 0.4985, 0.8315, 0.0551], ["Si", 0.4993, 0.3327, 0.0555], ["Si", 0.6667, 0.6661, 0.055], ["Si", 0.8334, 0.9997, 0.0557], ["Si", 0.6668, 0.1667, 0.0553], ["Si", 0.832, 0.4994, 0.0553], ["Si", 0.9996, 0.8322, 0.056], ["Si", 0.9999, 0.3331, 0.0551], ["C", 0.1667, 0.5, 0.0695], ["C", 0.3333, 0.8333, 0.0695], ["C", 0.1667, 1.0, 0.0695], ["C", 0.3333, 0.3333, 0.0695], ["C", 0.5, 0.6667, 0.0695], ["C", 0.5, 0.1667, 0.0695], ["C", 0.6667, 0.5, 0.0695], ["C", 0.8333, 0.8333, 0.0695], ["C", 0.6667, 1.0, 0.0695], ["C", 0.8333, 0.3333, 0.0695], ["C", 0.0, 0.6667, 0.0695], ["C", 0.0, 0.1667, 0.0695], ["Si", 0.1667, 0.5, 0.1114], ["Si", 0.3333, 0.8333, 0.1114], ["Si", 0.1667, 1.0, 0.1114], ["Si", 0.3333, 0.3333, 0.1114], ["Si", 0.5, 0.6667, 0.1114], ["Si", 0.5, 0.1667, 0.1114], ["Si", 0.6667, 0.5, 0.1114], ["Si", 0.8333, 0.8333, 0.1114], ["Si", 0.6667, 1.0, 0.1114], ["Si", 0.8333, 0.3333, 0.1114], ["Si", 0.0, 0.6667, 0.1114], ["Si", 0.0, 0.1667, 0.1114], ["C", 0.1667, 0.6667, 0.1254], ["C", 0.3333, 0.0, 0.1254], ["C", 0.1667, 0.1667, 0.1254], ["C", 0.3333, 0.5, 0.1254], ["C", 0.5, 0.8333, 0.1254], ["C", 0.5, 0.3333, 0.1254], ["C", 0.6667, 0.6667, 0.1254], ["C", 0.8333, 0.0, 0.1254], ["C", 0.6667, 0.1667, 0.1254], ["C", 0.8333, 0.5, 0.1254], ["C", 0.0, 0.8333, 0.1254], ["C", 0.0, 0.3333, 0.1254], ["Si", 0.1667, 0.6667, 0.1671], ["Si", 0.3333, 0.0, 0.1671], ["Si", 0.1667, 0.1667, 0.1671], ["Si", 0.3333, 0.5, 0.1671], ["Si", 0.5, 0.8333, 0.1671], ["Si", 0.5, 0.3333, 0.1671], ["Si", 0.6667, 0.6667, 0.1671], ["Si", 0.8333, 0.0, 0.1671], ["Si", 0.6667, 0.1667, 0.1671], ["Si", 0.8333, 0.5, 0.1671], ["Si", 0.0, 0.8333, 0.1671], ["Si", 0.0, 0.3333, 0.1671], ["C", 1.0, 0.5, 0.1809], ["C", 0.1667, 0.8333, 0.1809], ["C", 0.0, 0.0, 0.1809], ["C", 0.1667, 0.3333, 0.1809], ["C", 0.3333, 0.6667, 0.1809], ["C", 0.3333, 0.1667, 0.1809], ["C", 0.5, 0.5, 0.1809], ["C", 0.6667, 0.8333, 0.1809], ["C", 0.5, 1.0, 0.1809], ["C", 0.6667, 0.3333, 0.1809], ["C", 0.8333, 0.6667, 0.1809], ["C", 0.8333, 0.1667, 0.1809], ["Si", 1.0, 0.5, 0.2228], ["Si", 0.1667, 0.8333, 0.2228], ["Si", 0.0, 0.0, 0.2228], ["Si", 0.1667, 0.3333, 0.2228], ["Si", 0.3333, 0.6667, 0.2228], ["Si", 0.3333, 0.1667, 0.2228], ["Si", 0.5, 0.5, 0.2228], ["Si", 0.6667, 0.8333, 0.2228], ["Si", 0.5, 1.0, 0.2228], ["Si", 0.6667, 0.3333, 0.2228], ["Si", 0.8333, 0.6667, 0.2228], ["Si", 0.8333, 0.1667, 0.2228], ["C", 0.1667, 0.6667, 0.2368], ["C", 0.3333, 0.0, 0.2368], ["C", 0.1667, 0.1667, 0.2368], ["C", 0.3333, 0.5, 0.2368], ["C", 0.5, 0.8333, 0.2368], ["C", 0.5, 0.3333, 0.2368], ["C", 0.6667, 0.6667, 0.2368], ["C", 0.8333, 0.0, 0.2368], ["C", 0.6667, 0.1667, 0.2368], ["C", 0.8333, 0.5, 0.2368], ["C", 0.0, 0.8333, 0.2368], ["C", 0.0, 0.3333, 0.2368], ["H", 0.1667, 0.6667, 0.2604], ["H", 0.3333, 0.0, 0.2604], ["H", 0.1667, 0.1667, 0.2604], ["H", 0.3333, 0.5, 0.2604], ["H", 0.5, 0.8333, 0.2604], ["H", 0.5, 0.3333, 0.2604], ["H", 0.6667, 0.6667, 0.2604], ["H", 0.8333, 0.0, 0.2604], ["H", 0.6667, 0.1667, 0.2604], ["H", 0.8333, 0.5, 0.2604], ["H", 0.0, 0.8333, 0.2604], ["H", 0.0, 0.3333, 0.2604], ["Al", 0.0011, 0.8386, 0.6557], ["N", 0.8285, 0.7166, 0.7444], ["O", 0.6766, 0.8507, 0.8616], ["O", 0.6911, 0.8559, 0.7368], ["Hf", 0.5095, 0.6869, 0.7107], ["O", 0.9526, 0.0642, 0.8437], ["O", 0.2709, 0.592, 0.7571], ["O", 0.8206, 0.1457, 0.9633], ["O", 0.0154, 0.3627, 0.8518], ["O", 0.879, 0.7809, 0.8602], ["Hf", 0.1253, 0.3332, 0.8836], ["Al", 0.1737, 0.5171, 0.6644], ["N", 0.1815, 0.9877, 0.9096], ["N", 0.2697, 0.2574, 0.8634], ["Al", 0.1438, 0.1402, 0.9438], ["N", 0.3829, 0.7893, 0.8653], ["Al", 0.3389, 0.8385, 0.6693], ["N", 0.1773, 0.3479, 0.6458], ["Al", 0.3362, 0.4644, 0.7648], ["O", 0.4318, 0.2899, 0.9103], ["O", 0.1588, 0.8364, 0.6422], ["O", 0.7533, 0.6694, 0.8041], ["O", 0.5089, 0.837, 0.9158], ["Al", 0.0289, 0.6648, 0.7121], ["O", 0.709, 0.8864, 0.7924], ["Al", 0.7195, 0.7298, 0.8798], ["N", 0.852, 0.1663, 0.7561], ["O", 0.0265, 0.3527, 0.6903], ["O", 0.7301, 0.0816, 0.9119], ["O", 0.1766, 0.679, 0.9166], ["Al", 0.7019, 0.9722, 0.6679], ["O", 0.3097, 0.5136, 0.6946], ["Al", 0.0063, 0.85, 0.7587], ["O", 0.0098, 0.0017, 0.6421], ["Hf", 0.2051, 0.1433, 0.82], ["Al", 0.1355, 0.649, 0.7679], ["O", 0.1863, 0.1943, 0.6886], ["O", 0.0137, 0.8448, 0.6941], ["N", 0.5254, 0.994, 0.7525], ["Al", 0.0258, 0.1673, 0.7583], ["N", 0.1468, 0.8087, 0.7441], ["N", 0.5245, 0.8683, 0.6901], ["N", 0.6561, 0.3804, 0.7665], ["Al", 0.625, 0.9672, 0.9429], ["O", 0.3823, 0.1157, 0.802], ["O", 0.3164, 0.6775, 0.6431], ["Al", 0.9442, 0.2209, 0.823], ["O", 0.3134, 0.5093, 0.8974], ["O", 0.3562, 0.3438, 0.7909], ["N", 0.682, 0.3555, 0.6451], ["Al", 0.6925, 0.7286, 0.7704], ["O", 0.0768, 0.6671, 0.8437], ["Al", 0.673, 0.5289, 0.6657], ["O", 0.4998, 0.4812, 0.9625], ["O", 0.9558, 0.6015, 0.7931], ["Al", 0.4891, 0.3236, 0.948], ["O", 0.8545, 0.6899, 0.9618], ["Al", 0.4215, 0.42, 0.8863], ["Hf", 0.0204, 0.9823, 0.8809], ["Al", 0.6915, 0.99, 0.7612], ["O", 0.3205, 0.1776, 0.9636], ["O", 0.1918, 0.8439, 0.9671], ["O", 0.8361, 0.6795, 0.6424], ["O", 0.1762, 0.3315, 0.7444], ["Al", 0.8311, 0.8358, 0.949], ["Hf", 0.9736, 0.7666, 0.8244], ["Al", 0.3441, 0.6988, 0.9008], ["N", 0.1598, 0.9629, 0.8481], ["O", 0.5071, 0.5027, 0.6433], ["N", 0.0105, 0.5064, 0.7392], ["N", 0.731, 0.1081, 0.834], ["Al", 0.3391, 0.3644, 0.6703], ["O", 0.6651, 0.1809, 0.694], ["Al", 0.96, 0.4807, 0.8307], ["Hf", 0.0831, 0.7993, 0.933], ["Hf", 0.1992, 0.0469, 0.7131], ["O", 0.6367, 0.3177, 0.963], ["O", 0.6731, 0.8461, 0.641], ["O", 0.3469, 0.1922, 0.6417], ["Hf", 0.8388, 0.3632, 0.675], ["O", 0.4802, 0.9962, 0.6426], ["O", 0.6688, 0.671, 0.6925], ["Al", 0.8565, 0.88, 0.7163], ["N", 0.5239, 0.5749, 0.7502], ["Al", 0.758, 0.9517, 0.8296], ["O", 0.5899, 0.5567, 0.8807], ["O", 0.8637, 0.0152, 0.6886], ["Al", 0.7459, 0.5021, 0.7995], ["N", 0.7585, 0.4065, 0.8316], ["O", 0.6793, 0.8464, 0.9627], ["O", 0.0226, 0.3825, 0.9173], ["Al", 0.9054, 0.198, 0.9284], ["O", 0.2642, 0.7919, 0.7974], ["N", 0.5076, 0.3729, 0.6921], ["Hf", 0.2843, 0.8618, 0.8404], ["O", 0.1749, 0.6682, 0.6887], ["O", 0.9729, 0.3754, 0.8003], ["Al", 0.0242, 0.1816, 0.67], ["Al", 0.5242, 0.0136, 0.7123], ["O", 0.1482, 0.2989, 0.9626], ["O", 0.8352, 0.1558, 0.6455], ["Al", 0.1308, 0.5282, 0.9423], ["Al", 0.34, 0.1276, 0.8844], ["O", 0.0663, 0.9246, 0.7944], ["Hf", 0.4945, 0.1963, 0.6702], ["N", 0.4814, 0.096, 0.8644], ["N", 0.0355, 0.1499, 0.9096], ["N", 0.8294, 0.5258, 0.6958], ["Hf", 0.3373, 0.9589, 0.7676], ["N", 0.0028, 0.9805, 0.9625], ["O", 0.9955, 0.517, 0.9648], ["N", 0.0204, 0.0104, 0.7397], ["O", 0.0633, 0.1877, 0.7977], ["N", 0.3579, 0.0025, 0.6942], ["Al", 0.4556, 0.2675, 0.7751], ["Al", 0.1463, 0.4582, 0.7236], ["Hf", 0.671, 0.5112, 0.7277], ["O", 0.3424, 0.1418, 0.7472], ["O", 0.2935, 0.6209, 0.9629], ["O", 0.5085, 0.9962, 0.9641], ["Hf", 0.5793, 0.968, 0.8772], ["Al", 0.6445, 0.2176, 0.8409], ["O", 0.006, 0.4906, 0.6431], ["Hf", 0.8528, 0.3486, 0.764], ["O", 0.8426, 0.8257, 0.9105]]}, "definitions": "The barrier for holes is the channel's valence edge less the insulator's, and that for electrons is the insulator's conduction edge less the channel's. By our own rule, the glass's valence edge passes over one filled level for every 20 anions, which in oxides usually puts it 0.2 to 0.7 eV under the highest, and with nitrogen can put it further. Its conduction edge passes over up to as many empty levels that are spread over fewer than ten atoms.", "run_times": ["r²SCAN and HSE06 on the channel's crystal (8 atoms): 8 s on 16 vCPUs (Intel Xeon).", "melt, quench and vibrations of the glass with PET-MAD, 6 runs (122 atoms): 1,788 to 2,610 s each on 4 vCPUs (AMD EPYC, Intel Xeon).", "r²SCAN relaxation of the glass in the DFT code, 6 runs (122 atoms): 153 to 693 s each on 16 vCPUs (AMD EPYC).", "levels of the glass in the DFT code, once with HSE06 and twice with dielectric-dependent PBE0, 6 runs (122 atoms): 315 to 506 s each on 16 vCPUs (AMD EPYC).", "melt and quench of the insulator on the channel with PET-MAD, 10 runs (293 atoms): 1,330 to 4,044 s each on 16 vCPUs (AMD EPYC).", "r²SCAN relaxation of the stack in the DFT code, 10 runs (389 atoms): 214 to 770 s each on 16 vCPUs (AMD EPYC, Intel Xeon)."]}